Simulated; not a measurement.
{"material": "amorphous SiO₂/largely crystalline HfO₂ with an oxide layer of 75% Ca and 25% V", "family": "dipole layers between amorphous silica and largely crystalline hafnia", "design": {"dopant": "Ca", "codopant": "V", "share": 25}, "added_cations_1e14_per_cm2": {"Ca": 5.44, "V": 1.81}, "method": "Learned potentials made this structure. NEP89 quenched the two films, and PET-MAD relaxed them, and then, with every mass set to 25 u, melted the middle of the stack at 5000 K, held it at 3200 K for 4.5 ps, cooled it to 1400 K in 9 ps and then to 100 K, and relaxed it. r²SCAN at 500 eV (PAW, Γ point, dipole correction) then relaxed it for up to 12 steps, towards 0.12 eV/Å. Atoms tagged 0 stayed where the potentials put them, and those tagged 2 moved as one body. The undoped stacks' and crystalline oxides' values were calculated beforehand in the DFT code, with the same PAW files. A threshold shift is the vacuum step of a blank, which is the same stack with a layer of HfO₂, less this stack's.", "check_against_measurements": "This method missed its check: for six elements, differences between mean shifts were 0.32 V off, where 0.25 was allowed and predicting no change gives 0.44. That supports a large change's direction, and not its size. The other quantities are unchecked. No measured shift was compared for Ca. No measured shift was compared for V.", "limits": "There is no silicon channel, gate metal or fixed charge, and the layer was put at the interface by hand. The potentials have no explicit long-range electrostatics. PET-MAD's energies favour large dipoles more than r²SCAN's do, so it probably exaggerates differences between layers. The slab's free faces can set its gap. The melt's height is fixed by an assumed volume for each oxide, which the added thickness mostly repeats.", "note": "This is one small glass. Its step scatters from glass to glass by 0.6 to 1.2 V, depending on the layer, so only the mean of many is a prediction. A state's shares are as the DFT code divides it among the atoms, and another division would give other shares.", "zero_of_the_shifts": "The blank only adds HfO₂ to HfO₂, which should shift nothing, yet its vacuum step lies 0.26 ± 0.05 V from that of the stack with no layer, for an unknown cause. So the zero of these shifts is unsure by about that much, and those from the blank were mostly more negative than the measured ones.", "threshold_shift_of_all_cells_V": {"mean": -0.585, "standard_error": 0.078, "cells": 127, "mean_from_the_stack_with_no_layer": -0.326}, "r2SCAN": {"vacuum_step_hafnia_less_silica_eV": 0.083, "slab_gap_eV": 2.294, "highest_filled_state_shares": {"O": 0.95, "Si": 0.0, "Hf": 0.05, "Ca": 0.0, "V": 0.0}, "lowest_empty_state_shares": {"O": 0.26, "Si": 0.02, "Hf": 0.0, "Ca": 0.01, "V": 0.71}, "threshold_shift_V": -1.743, "largest_force_left_eV_per_angstrom": 0.173, "dopants": {"Ca": {"effective_coordination_number": 4.24, "oxygen_bond_angstrom": 2.325, "share_of_its_oxygens_on_Si": 0.62, "share_of_its_oxygens_on_Hf": 0.43}, "V": {"effective_coordination_number": 3.76, "oxygen_bond_angstrom": 1.705, "share_of_its_oxygens_on_Si": 0.38, "share_of_its_oxygens_on_Hf": 0.38}}, "Si_O_Si_bridges": 41, "oxygens_on_one_Si": 14, "O_O_bonds": 0}, "structure_from_the_learned_potentials": {"cell_angstrom": [10.5, 10.5, 29.0], "elements": "O O O O O O Si O O O O Si O Si O O O O O O Si Si O O O Si O O Si Si O O Si O O O Si Si O O O Si O Si O Si O O O O O Si Si Si O O Si Si O Si O Si O Si O O O Si O O O Si O Hf Hf O O Hf O Hf Hf O O Hf O O Hf O O O O O Hf Hf Hf O O O O O O Hf O Hf O O O Hf O Hf O Hf Hf Hf O O Hf O O O O O O Hf O O O O O O O O Hf O O O Hf Hf O O Hf Hf O O Ca Ca O Ca O O O Ca V O O O O O V Ca O O Ca", "tags": "0111001010010010101010111001010000101100101101000110011100100100110111011222112211222222211111112221222212221112211111212111122211211221212221111111111111111111111", "positions_angstrom": [[5.513, 0.102, 5.629], [9.574, 0.426, 9.672], [7.151, 1.694, 12.187], [6.414, 7.341, 10.353], [1.048, 9.253, 6.393], [4.401, 6.578, 8.517], [4.41, 3.7, 9.798], [0.268, 1.223, 5.588], [4.693, 0.464, 12.192], [9.171, 1.807, 7.574], [7.974, 6.078, 5.46], [3.215, 0.978, 12.692], [6.774, 4.021, 6.438], [9.333, 6.546, 8.202], [9.607, 0.43, 12.242], [2.059, 8.61, 8.706], [8.822, 8.758, 11.041], [5.366, 3.629, 8.52], [9.1, 6.587, 9.785], [2.837, 3.448, 9.08], [5.055, 7.726, 9.483], [8.251, 4.642, 6.238], [4.59, 4.918, 10.828], [8.093, 6.431, 12.095], [1.041, 2.79, 13.861], [6.03, 10.327, 8.643], [4.247, 4.987, 6.475], [6.37, 0.202, 10.167], [10.263, 1.562, 8.727], [2.082, 8.315, 10.286], [8.074, 7.434, 7.647], [4.642, 2.486, 6.221], [9.298, 1.867, 5.954], [9.106, 3.44, 5.516], [8.504, 1.165, 14.483], [2.879, 0.58, 6.128], [5.842, 1.205, 11.328], [8.648, 1.561, 12.935], [4.71, 0.629, 8.103], [7.489, 8.835, 5.533], [3.604, 1.994, 13.943], [4.408, 0.924, 6.513], [1.56, 6.958, 10.906], [1.964, 8.887, 14.271], [7.22, 0.104, 7.59], [0.249, 3.824, 12.852], [5.75, 8.758, 8.406], [9.016, 5.047, 7.628], [2.831, 7.26, 6.572], [2.413, 10.271, 13.379], [0.347, 8.768, 13.997], [1.318, 0.357, 6.508], [1.547, 7.996, 7.299], [1.804, 2.954, 10.4], [1.285, 4.038, 11.544], [2.464, 1.751, 11.373], [7.268, 7.373, 6.214], [4.265, 6.544, 6.895], [7.372, 7.569, 17.907], [5.257, 3.793, 6.907], [1.049, 0.831, 8.045], [7.352, 7.909, 16.265], [5.643, 7.14, 6.253], [7.098, 10.354, 5.978], [5.15, 2.521, 10.716], [3.813, 8.253, 10.482], [0.276, 7.023, 7.582], [9.909, 10.005, 10.946], [0.083, 5.226, 13.592], [0.378, 2.705, 9.659], [8.124, 0.929, 5.316], [8.008, 7.332, 10.792], [5.597, 10.058, 19.996], [0.374, 1.942, 23.253], [0.375, 7.197, 23.251], [5.628, 3.095, 23.675], [3.888, 2.376, 17.991], [5.582, 3.596, 18.318], [9.129, 8.346, 23.676], [9.126, 9.782, 22.148], [0.376, 0.968, 19.503], [7.406, 2.288, 17.891], [2.12, 8.344, 23.678], [7.374, 7.198, 23.256], [7.374, 0.692, 21.667], [3.874, 0.692, 21.665], [2.125, 4.531, 22.155], [5.625, 8.346, 23.684], [9.125, 5.904, 23.625], [5.644, 4.818, 20.025], [9.113, 2.086, 19.781], [0.358, 7.597, 17.836], [5.5, 8.854, 18.287], [2.151, 8.843, 18.03], [7.379, 0.992, 19.573], [9.122, 7.332, 19.742], [7.378, 3.419, 21.86], [3.875, 5.944, 21.67], [0.378, 5.935, 21.672], [3.108, 4.665, 13.906], [0.376, 3.409, 21.862], [3.874, 7.195, 23.256], [5.622, 0.654, 23.622], [2.124, 9.78, 22.146], [8.913, 4.155, 16.162], [0.375, 8.659, 21.853], [2.128, 5.902, 23.626], [5.626, 4.535, 22.15], [2.151, 3.69, 16.179], [3.872, 0.97, 19.521], [7.387, 10.142, 18.081], [5.624, 9.783, 22.152], [9.129, 4.533, 22.154], [7.352, 6.193, 19.589], [5.627, 7.351, 19.719], [0.388, 4.91, 18.004], [2.164, 3.538, 18.33], [8.748, 8.746, 16.168], [2.123, 3.091, 23.683], [3.851, 7.652, 17.925], [3.875, 3.418, 21.865], [2.019, 9.211, 15.902], [9.167, 10.049, 20.003], [3.841, 6.264, 19.526], [2.094, 4.821, 19.992], [9.124, 0.652, 23.62], [3.876, 8.666, 21.867], [0.374, 0.685, 21.668], [9.139, 4.79, 19.988], [5.986, 3.77, 16.216], [7.374, 5.945, 21.672], [7.353, 4.866, 18.114], [9.185, 8.822, 18.34], [9.125, 3.094, 23.68], [5.623, 5.904, 23.624], [2.098, 7.374, 19.654], [7.375, 1.948, 23.249], [0.404, 6.247, 19.53], [7.374, 8.666, 21.865], [2.124, 0.65, 23.618], [3.874, 1.944, 23.251], [9.121, 3.559, 18.308], [2.124, 2.086, 19.789], [2.079, 10.048, 19.828], [10.401, 7.184, 12.513], [6.917, 0.784, 16.102], [2.675, 7.59, 13.713], [0.303, 5.628, 15.885], [7.314, 6.482, 15.511], [0.361, 2.408, 17.99], [3.926, 10.156, 17.985], [10.282, 10.294, 15.493], [7.325, 4.657, 15.611], [9.344, 3.026, 12.521], [6.079, 8.901, 16.175], [5.647, 2.098, 19.76], [3.885, 4.862, 18.112], [7.22, 4.239, 14.027], [2.578, 3.299, 14.585], [6.841, 4.549, 11.917], [0.959, 9.431, 10.904], [0.226, 10.171, 17.887], [3.183, 6.129, 12.175]]}, "structure_after_r2SCAN": {"cell_angstrom": [10.5, 10.5, 29.0], "elements": "O O O O O O Si O O O O Si O Si O O O O O O Si Si O O O Si O O Si Si O O Si O O O Si Si O O O Si O Si O Si O O O O O Si Si Si O O Si Si O Si O Si O Si O O O Si O O O Si O Hf Hf O O Hf O Hf Hf O O Hf O O Hf O O O O O Hf Hf Hf O O O O O O Hf O Hf O O O Hf O Hf O Hf Hf Hf O O Hf O O O O O O Hf O O O O O O O O Hf O O O Hf Hf O O Hf Hf O O Ca Ca O Ca O O O Ca V O O O O O V Ca O O Ca", "tags": "0111001010010010101010111001010000101100101101000110011100100100110111011222112211222222211111112221222212221112211111212111122211211221212221111111111111111111111", "positions_angstrom": [[5.513, 0.102, 5.629], [9.588, 0.464, 9.712], [7.08, 1.657, 12.119], [6.403, 7.309, 10.327], [1.048, 9.253, 6.393], [4.401, 6.578, 8.517], [4.385, 3.718, 9.788], [0.268, 1.223, 5.588], [4.565, 0.467, 12.128], [9.171, 1.807, 7.574], [7.974, 6.078, 5.46], [3.08, 1.006, 12.61], [6.774, 4.021, 6.438], [9.333, 6.546, 8.202], [9.588, 0.404, 12.279], [2.059, 8.61, 8.706], [8.732, 8.808, 11.002], [5.366, 3.629, 8.52], [9.137, 6.64, 9.784], [2.837, 3.448, 9.08], [5.061, 7.731, 9.464], [8.251, 4.642, 6.238], [4.645, 4.96, 10.752], [8.11, 6.411, 12.027], [0.912, 2.767, 13.683], [6.03, 10.327, 8.643], [4.247, 4.987, 6.475], [6.327, 0.185, 10.167], [10.263, 1.562, 8.727], [2.147, 8.307, 10.284], [8.074, 7.434, 7.647], [4.642, 2.486, 6.221], [9.298, 1.867, 5.954], [9.106, 3.44, 5.516], [8.428, 1.33, 14.38], [2.879, 0.58, 6.128], [5.744, 1.189, 11.302], [8.581, 1.611, 12.827], [4.71, 0.629, 8.103], [7.489, 8.835, 5.533], [3.449, 1.939, 13.908], [4.408, 0.924, 6.513], [1.826, 6.902, 10.92], [1.989, 8.915, 14.11], [7.22, 0.104, 7.59], [0.13, 3.848, 12.743], [5.75, 8.758, 8.406], [9.016, 5.047, 7.628], [2.831, 7.26, 6.572], [2.145, 10.3, 13.112], [0.438, 8.365, 13.864], [1.318, 0.357, 6.508], [1.547, 7.996, 7.299], [1.739, 3.031, 10.35], [1.105, 4.104, 11.415], [2.384, 1.822, 11.297], [7.268, 7.373, 6.214], [4.265, 6.544, 6.895], [7.044, 7.91, 17.458], [5.257, 3.793, 6.907], [1.049, 0.831, 8.045], [7.027, 8.214, 15.817], [5.643, 7.14, 6.253], [7.098, 10.354, 5.978], [5.107, 2.523, 10.686], [3.876, 8.351, 10.443], [0.276, 7.023, 7.582], [9.883, 9.989, 10.959], [-0.074, 5.235, 13.482], [0.346, 2.785, 9.541], [8.124, 0.929, 5.316], [7.982, 7.361, 10.78], [5.321, 10.428, 19.546], [0.062, 2.323, 22.812], [0.063, 7.578, 22.81], [5.315, 3.476, 23.233], [3.579, 2.73, 17.585], [5.258, 3.95, 17.922], [8.816, 8.728, 23.235], [8.814, 10.163, 21.706], [0.061, 1.339, 19.06], [7.083, 2.639, 17.47], [1.808, 8.726, 23.236], [7.062, 7.579, 22.815], [7.062, 1.074, 21.225], [3.562, 1.074, 21.223], [1.813, 4.912, 21.713], [5.313, 8.727, 23.242], [8.813, 6.285, 23.184], [5.336, 5.203, 19.593], [8.804, 2.459, 19.337], [0.054, 7.952, 17.413], [5.2, 9.206, 17.861], [1.869, 9.191, 17.708], [7.077, 1.35, 19.138], [8.801, 7.703, 19.298], [7.066, 3.8, 21.419], [3.563, 6.325, 21.228], [0.066, 6.316, 21.23], [2.988, 4.588, 13.429], [0.064, 3.791, 21.421], [3.562, 7.576, 22.814], [5.31, 1.036, 23.18], [1.812, 10.161, 21.705], [8.511, 4.499, 15.738], [0.063, 9.04, 21.412], [1.816, 6.283, 23.185], [5.314, 4.916, 21.709], [2.003, 4.018, 15.816], [3.572, 1.343, 19.101], [7.12, 10.482, 17.632], [5.312, 10.164, 21.711], [8.816, 4.914, 21.712], [7.039, 6.548, 19.149], [5.336, 7.728, 19.295], [0.048, 5.292, 17.517], [1.845, 3.901, 17.922], [8.513, 8.879, 15.692], [1.811, 3.473, 23.241], [3.561, 8.006, 17.523], [3.563, 3.799, 21.424], [1.84, 9.509, 15.625], [8.86, 10.421, 19.558], [3.549, 6.627, 19.105], [1.752, 5.194, 19.552], [8.812, 1.033, 23.179], [3.564, 9.047, 21.426], [0.062, 1.067, 21.227], [8.833, 5.163, 19.528], [5.576, 4.087, 15.832], [7.062, 6.326, 21.231], [7.025, 5.227, 17.662], [8.869, 9.18, 17.916], [8.813, 3.475, 23.238], [5.311, 6.285, 23.183], [1.787, 7.729, 19.247], [7.063, 2.33, 22.808], [0.083, 6.593, 19.091], [7.062, 9.048, 21.424], [1.811, 1.031, 23.177], [3.562, 2.326, 22.809], [8.816, 3.915, 17.861], [1.808, 2.448, 19.365], [1.768, 10.423, 19.425], [10.468, 6.992, 12.166], [6.61, 1.149, 15.73], [3.082, 7.855, 13.717], [-0.258, 6.382, 15.534], [6.888, 6.782, 15.071], [0.057, 2.779, 17.56], [3.633, 10.511, 17.585], [10.164, 10.321, 15.031], [6.926, 4.961, 15.232], [9.216, 3.062, 12.32], [5.816, 9.277, 15.718], [5.347, 2.464, 19.355], [3.576, 5.223, 17.711], [6.793, 4.447, 13.663], [2.46, 3.376, 14.358], [6.948, 4.476, 11.586], [0.876, 9.298, 10.863], [-0.082, 10.515, 17.442], [3.635, 6.384, 12.273]]}, "run_times": ["melt and quench of 2 cells with the learned potential PET-MAD, 64 runs (163 atoms): 2,409 to 5,309 s each on 4 vCPUs (AMD EPYC, Intel Xeon).", "r²SCAN relaxation, 127 runs (163 atoms): 123 to 1,104 s each on 16 vCPUs (AMD EPYC, Intel Xeon).", "HSE06 single point, 4 runs (163 atoms): 705 to 958 s each on 16 vCPUs (AMD EPYC, Intel Xeon)."]}